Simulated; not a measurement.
{"formula": "Sc2NiIr5B2", "space_group": "P4/mbm", "property": "altermagnetism and spin splitting", "method": {"name": "r²SCAN", "program": "dft", "known_error": "Its classing of a given order agreed with a second analysis for all 137 antiferromagnets in our tests, so it is as sure as the calculated order and structure."}, "notes": ["The values leave out spin–orbit coupling.", "The remaining notes are on the crystal's structure and ground state.", "r²SCAN can give a metal moments that are too large, or that the real one lacks, and can choose the wrong order."], "structure": {"cell": {"a": 9.354, "c": 2.988}, "sites": [["Sc", "4g", 0.1766, 0.6766, 0], ["Ni", "2a", 0, 0, 0], ["Ir", "2c", 0, 0.5, 0.5], ["Ir", "8j", 0.0693, 0.2147, 0.5], ["B", "4g", 0.3734, 0.8734, 0]], "relaxed_in": "r²SCAN", "starting_structure": "a calculated one from the Materials Project"}, "values": {"is_altermagnet": false, "largest_spin_moment_within_a_sphere_μB": 1.03, "best_other_order_less_best_altermagnet_meV_per_magnetic_atom": -51}, "ground_state": {"method": "r²SCAN", "program": "dft", "energy_above_hull_meV_per_atom": 28, "magnetic_order": "antiferromagnetic"}, "notes_on_the_results": {"notes": ["In the calculated order, spins are opposed in all of the Ni–Ni pairs at 2.99 Å. The real crystal's pattern can be another.", "It isn't an altermagnet, since a translation takes one spin's atoms to the other's, which makes the two spins' bands the same at every k-point. Of the orders that were searched, the best altermagnet lies 51 meV per Ni higher. That compares the best order of each sort on the structure and k-points of the search's rougher runs, and so leaves out what each gains by relaxing."]}}